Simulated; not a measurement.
{"property": "XPS core-level shifts at a defect", "host": "bulk hexagonal BN", "formula": "BN", "space_group": "P6_3/mmc", "defect": "Be on a site of B next to a vacancy of N", "symbol": "Be_B–v_N(-2)", "charge": -2, "series": ["Core-level shifts of Be in bulk hexagonal BN", "Core-level shifts of the host's atoms around a guest on a site of B next to a vacancy of N in bulk hexagonal BN"], "method": "Every value is calculated by DFT, and not measured, in the plane-wave PAW program VASP 6.6.1. The cell has 168 sites, on the measured lattice (Wyckoff, Crystal Structures, volume 1, 1963), with one mean-value k-point, a cutoff of 410 eV and the PAW files B_GW, Be_GW and N. The start is the lowest state of this charge in an earlier search of many sites, shapes and spins, in r²SCAN and HSE06. Its relaxation is in the meta-GGA r²SCAN, as a closed shell. That state's bonds, charges and core levels are used to choose at most three atoms, within 5.5 Å of the defect. On that structure, r²SCAN, the screened hybrid HSE06 and the GGA PBEsol give each one's binding energy as the difference of two total energies (ΔSCF), without and with a whole core hole. Its electron leaves the cell, the valence electrons relax, and the atoms and the other core electrons are held. The hole has no spin, and there is no spin–orbit coupling. Such an energy holds a constant of the PAW file, so only its shift is given, from a reference in the same supercell. Our own code aligns each cell with the perfect one by its far atoms' core levels, and takes out the potential of a charged defect's images, as Kumagai and Oba's point charges (Phys. Rev. B 89, 195205) in the crystal's calculated static permittivity. Bader charges are from critic2, with the smooth valence density summed in the whole density's basins, so they can differ from all-electron ones. The warm-ups start from neutral atoms' density, which in a charged cell draws a harmless warning from VASP's mixer (BRMIX).", "definitions": "A positive shift is to a higher binding energy. It's that between two peaks of one sample, with one Fermi level, in the limit of few defects. A defect that moves the Fermi level also moves all the peaks together, which isn't counted. A charged defect's own potential is counted, with no screening by free carriers or by a nearby defect of the other sign. The initial-state part is from the Kohn–Sham core level in the ground state, and the screening part is the rest, which is negative where the electrons screen the hole better than at the reference. The final state is the one that an SCF with a closed shell reached, and there are no satellites, widths or intensities. Few atoms lie beside a dilute defect, so a shift doesn't show that its peak could be seen. A small v is a vacancy.", "lab_check": "This method missed its lab check, whose mark was a mean miss of 25%. On 36 shifts of a host's atom with one or two known bonds changed, r²SCAN's mean miss was 0.63 eV, or 56% of the measured shifts' mean size (59% in HSE06 and 52% in PBEsol). Of the 34 that were measured at 0.3 eV or more, it gave 33 the right sign and 1 almost no shift, but it gave the smaller shift of Si–H in silicon the wrong sign. All are lines of O, C, Si, Ge or As, so no metal's line was checked, and none was measured at a lone defect in a bulk crystal. They are of the same bond at a surface, at an interface or in a film, where its strain, screening and charge differ. Our shift was too large in 13 of the 14 where our defect was charged (mostly O–H), and too small in 15 of the 22 where it was neutral. On 6 shifts between two forms of a guest, mostly in heavily doped or implanted samples, r²SCAN's mean miss was 2.55 eV (89%), with every sign right. Most of that miss is from two shifts in SiO₂ between forms of opposite charge, which it made about 2.5 times too large.", "known_error": "In our tests in r²SCAN, a cell about twice as large moved 35 shifts at 16 charged defects by a mean 0.02 eV (1.5% of their mean size) and at most 0.08, and 12 shifts at 6 neutral ones by a mean 0.04 eV (6%) and at most 0.15, at a deep defect in silicon. A cutoff of 600 eV with harder PAW files for the light elements moved 20 shifts by a mean 0.01 eV (0.7%). Like atoms' core levels in the perfect cells differ by up to 0.04 eV, and mostly by under 0.01, so a shift of under 0.1 eV means little. Searching 61 defects again, with three times the random moves, found a lower state at 7 of their 183 stable charges (4%).", "notes": ["For Be 1s, r²SCAN's initial-state shifts are rough, and so are its screening parts. The whole shifts aren't affected.", "In our test on one pair of gas molecules, the frozen core of this PAW file for B made the B 1s shift 7% larger than all-electron ΔSCF's in PySCF."], "lines": [{"line": "Be 1s", "atom": "Be1", "which": "the defect's own Be", "neighbours_in_r²SCAN": "2 N at 1.60 Å and 2 B at 2.10 Å", "Bader_charge_in_r²SCAN_e": 1.62, "against": "the line of Be_B(-1) in the same crystal", "shift_eV": {"r²SCAN": 0.13, "HSE06": 0.17, "PBEsol": 0.17}, "agreement_between_methods": "The three methods agree on the sign. They span 0.04 eV, or 26% of their mean size.", "alignment_and_images_included_in_r²SCAN_eV": -0.75, "reference_sites_in_r²SCAN": [{"neighbours": "3 N at 1.55 Å", "Bader_charge_e": 1.66}]}, {"line": "B 1s", "atom": "B3", "which": "the B whose bonds the defect changes most, or one of several such, which is on or near a site of its own, 1.2 Å from the nearest part of the defect", "neighbours_in_r²SCAN": "2 N at 1.51 to 1.58 Å, 1 B at 1.92 Å and 1 Be at 2.10 Å", "Bader_charge_in_r²SCAN_e": 0.89, "against": "the line of B in the perfect crystal", "shift_eV": {"r²SCAN": -3.5, "HSE06": -3.5, "PBEsol": -3.11}, "agreement_between_methods": "The three methods agree on the sign. They span 0.39 eV, or 12% of their mean size.", "parts_in_r²SCAN_eV": {"initial_state": -2.0, "screening": -1.5}, "alignment_and_images_included_in_r²SCAN_eV": -1.41, "reference_sites_in_r²SCAN": [{"neighbours": "3 N at 1.45 Å", "Bader_charge_e": 2.22}]}, {"line": "N 1s", "atom": "N5", "which": "the N whose bonds the defect changes most, or one of several such, which is on or near a site of its own, 1.6 Å from the nearest part of the defect", "neighbours_in_r²SCAN": "2 B at 1.40 to 1.41 Å and 1 Be at 1.60 Å", "Bader_charge_in_r²SCAN_e": -2.25, "against": "the line of N in the perfect crystal", "shift_eV": {"r²SCAN": -3.28, "HSE06": -3.32, "PBEsol": -3.16}, "agreement_between_methods": "The three methods agree on the sign. They span 0.16 eV, or 5% of their mean size.", "parts_in_r²SCAN_eV": {"initial_state": -3.14, "screening": -0.14}, "alignment_and_images_included_in_r²SCAN_eV": -1.4, "reference_sites_in_r²SCAN": [{"neighbours": "3 B at 1.45 Å", "Bader_charge_e": -2.22}]}], "structure_in_r²SCAN": {"shape": "One Be lies on a 3-fold site of B, with 2 N at 1.60 Å and 2 B at 2.10 Å. A 3-fold site of N is empty, 1.20 Å from the Be. Of the host's other atoms, these have drawn together: B–B from 2.50 to 1.92 Å.", "largest_force_eV_per_Å": 0.02, "triplet_above_the_closed_shell_at_this_structure_and_k_point_eV": 1.4, "nearest_and_most_shifted_atoms": {"columns": "atom, x, y and z (Å from the defect's middle), Bader charge (e), and initial-state shift (eV; B 1s, Be 1s and N 1s) from its own site in the perfect crystal, or for one of the defect's own atoms from its reference", "rows": ["Be1 0.002 -0.601 -0.004 +1.62 +0.90", "B2 -0.958 1.268 0.005 +0.89 -2.00", "B3 0.962 1.268 0.007 +0.89 -2.00", "N4 -1.286 -1.558 -0.001 -2.25 -3.14", "N5 1.291 -1.558 -0.001 -2.25 -3.14", "N6 -2.390 0.594 0.006 -2.20 -1.80", "N7 2.394 0.593 0.006 -2.20 -1.80", "N8 -1.195 2.761 0.002 -2.23 -1.93", "N9 1.198 2.761 0.004 -2.23 -1.93", "B10 -2.492 -0.848 0.004 +2.20 -2.48", "B11 2.496 -0.849 0.003 +2.20 -2.48", "B12 -1.252 -2.967 0.001 +2.21 -2.06", "B13 1.256 -2.967 0.000 +2.21 -2.06", "B14 0.002 3.531 0.002 +2.19 -2.33", "N15 0.002 -3.715 0.001 -2.23 -1.73", "B16 -0.002 0.608 -3.216 +2.21 -1.23"]}, "references": {"Be_B(-1)": "One Be lies on a 3-fold site of B, with 3 N at 1.55 Å."}, "primitive_cell_Å": ["2.5040 0.0000 0.0000", "-1.2520 2.1685 0.0000", "0.0000 0.0000 6.6610"], "supercell_matrix": [[-2, 3, -1], [-2, 3, 1], [5, 3, -1]], "nearest_image_Å": 12.8}, "run_times": ["r²SCAN relaxation in VASP, with core levels and a triplet's single point, 2 runs (167 to 168 atoms): 323 to 332 s each on 16 vCPUs (Intel Xeon).", "r²SCAN relaxation of the perfect cell in VASP, with core levels (168 atoms): 107 s on 16 vCPUs (AMD EPYC).", "r²SCAN single point in VASP, and its Bader charges in critic2, 3 runs (167 to 168 atoms): 111 to 213 s each on 16 vCPUs (AMD EPYC, Intel Xeon).", "r²SCAN single points without a core hole and with each, in VASP, from a semilocal warm-up, 4 runs (167 to 168 atoms): 161 to 498 s each on 16 vCPUs (AMD EPYC, Intel Xeon).", "HSE06 single point without a core hole, in VASP, from a semilocal warm-up, 3 runs (167 to 168 atoms): 293 to 569 s each on 16 vCPUs (AMD EPYC, Intel Xeon).", "HSE06 single point with a core hole, in VASP, from a semilocal warm-up, 6 runs (167 to 168 atoms): 361 to 597 s each on 16 vCPUs (AMD EPYC).", "PBEsol single points without a core hole and with each, in VASP, from a semilocal warm-up, 4 runs (167 to 168 atoms): 121 to 179 s each on 16 vCPUs (AMD EPYC, Intel Xeon).", "PBEsol single point without a core hole, in VASP, from a semilocal warm-up (168 atoms): 57 s on 16 vCPUs (AMD EPYC)."]}